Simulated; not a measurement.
{"formula": "La2Mn2Si2N", "space_group": "C2/m", "property": "magnetic moments under pressure", "method": {"name": "r²SCAN, from cells of slightly less and more volume with the shape and atoms relaxed, at 0 K", "program": "dft", "known_error": "In our tests of r²SCAN on three strongly magnetic metals, the net moment's fall with pressure was within 12% of the measured one in two of them, but three times too small in YFe₂, and in 29 crystals whose d ln m/d ln V was 1 or more, another meta-GGA found no magnetic order in half, and typically differed by a factor of two in the rest."}, "notes": ["The remaining notes are on the crystal's structure and ground state.", "r²SCAN can give a metal moments that are too large, or that the real one lacks, and can choose the wrong order."], "values": {"log_moment_slope_with_log_volume": 0.71, "hydrostatic_bulk_modulus_GPa": 84.9}, "structure": {"cell": {"a": 11.27, "b": 4.085, "c": 7.304, "beta": 128.61}, "sites": [["La", "4i", 0.4382, 0, 0.7142], ["Mn", "4i", 0.1984, 0, 0.078], ["Si", "4i", 0.1458, 0, 0.6878], ["N", "2a", 0, 0, 0]], "relaxed_in": "r²SCAN", "starting_structure": "a calculated one from the Alexandria database"}, "ground_state": {"method": "r²SCAN", "program": "dft", "energy_above_hull_meV_per_atom": 35, "magnetic_order": "antiferromagnetic"}, "notes_on_the_results": {"notes": ["With 2% less and more volume (steps of 0.02 in ln V), and the shape and atoms relaxed, in the same magnetic order, the pressure changes by +1.77 and −1.62 GPa, which is a bulk modulus of 84.9 GPa. Each 1% of volume changes a by 0.30%, b by 0.28% and c by 0.28%, and the angles too.", "The integral of the spin density's size, which is 1.16 μB per atom, changes by −1.50% when squeezed and by +1.35% when stretched, so d ln m/d ln V is 0.71."]}, "run_times": {"this_property": ["r²SCAN relaxation in a fixed cell, 7 runs (14 atoms, 384 k-points, spin-polarised): from 39 s (3 steps) to 66 s (4 steps) on 16 vCPUs, summing to 5.6 min."]}}